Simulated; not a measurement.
{"material": "amorphous SiO₂/largely crystalline HfO₂ with an oxide layer of 75% Sr and 25% Eu", "family": "dipole layers between amorphous silica and largely crystalline hafnia", "design": {"dopant": "Eu", "codopant": "Sr", "share": 75}, "added_cations_1e14_per_cm2": {"Eu": 1.81, "Sr": 5.44}, "method": "Learned potentials made this structure. NEP89 quenched the two films, and PET-MAD relaxed them, and then, with every mass set to 25 u, melted the middle of the stack at 5000 K, held it at 3200 K for 4.5 ps, cooled it to 1400 K in 9 ps and then to 100 K, and relaxed it. r²SCAN in VASP at 420 eV (PAW, Γ point, dipole correction) then relaxed it for up to 12 steps, towards 0.12 eV/Å. Atoms tagged 0 stayed where the potentials put them, and those tagged 2 moved as one body. A threshold shift is the vacuum step of a blank, which is the same stack with a layer of HfO₂, less this stack's. The learned potential is poor for open 4f shells, so it melted Y in place of Eu, and only the DFT relaxation tells the two apart. There Eu is trivalent, with its 4f electrons held in the core, so their levels are left out of the gap. Our DFT code has no PAW file of Eu, Gd or Yb with 4f in the core, so VASP calculated these cells. The undoped ones are our DFT code's.", "check_against_measurements": "This method missed its check: for six elements, differences between mean shifts were 0.32 V off, where 0.25 was allowed and predicting no change gives 0.44. That supports a large change's direction, and not its size. The other quantities are unchecked. No measured shift was compared for Eu. Measured with Sr alone, in other stacks: the most negative of five caps of unknown dose (Kirsch et al., Applied Physics Letters, 2008), whose shifts were 0.25 to 0.6 V in size (Sivasubramani et al., VLSI Symposium 2007).", "limits": "There is no silicon channel, gate metal or fixed charge, and the layer was put at the interface by hand. The potentials have no explicit long-range electrostatics. PET-MAD's energies favour large dipoles more than r²SCAN's do, so it probably exaggerates differences between layers. The slab's free faces can set its gap. The melt's height is fixed by an assumed volume for each oxide, which the added thickness mostly repeats.", "note": "This is one small glass. Its step scatters from glass to glass by 0.6 to 1.2 V, depending on the layer, so only the mean of many is a prediction. A state's shares are of its weight inside VASP's PAW spheres, and another division would give other shares.", "zero_of_the_shifts": "The blank only adds HfO₂ to HfO₂, which should shift nothing, yet its vacuum step lies 0.26 ± 0.05 V from that of the stack with no layer, for an unknown cause. So the zero of these shifts is unsure by about that much, and those from the blank were mostly more negative than the measured ones.", "threshold_shift_of_all_cells_V": {"mean": -1.008, "standard_error": 0.083, "cells": 128, "mean_from_the_stack_with_no_layer": -0.743}, "r2SCAN": {"vacuum_step_hafnia_less_silica_eV": -2.17, "slab_gap_eV": 3.138, "highest_filled_state_shares": {"O": 0.95, "Si": 0.01, "Hf": 0.0, "Eu": 0.03, "Sr": 0.02}, "lowest_empty_state_shares": {"O": 0.15, "Si": 0.0, "Hf": 0.85, "Eu": 0.0, "Sr": 0.0}, "threshold_shift_V": 0.48, "largest_force_left_eV_per_angstrom": 0.089, "dopants": {"Eu": {"effective_coordination_number": 4.52, "oxygen_bond_angstrom": 2.26, "share_of_its_oxygens_on_Si": 1.0, "share_of_its_oxygens_on_Hf": 0.09}, "Sr": {"effective_coordination_number": 5.42, "oxygen_bond_angstrom": 2.573, "share_of_its_oxygens_on_Si": 0.78, "share_of_its_oxygens_on_Hf": 0.43}}, "Si_O_Si_bridges": 37, "oxygens_on_one_Si": 22, "O_O_bonds": 0}, "structure_from_the_learned_potentials": {"cell_angstrom": [10.5, 10.5, 29.0], "elements": "O O O O O O O O O Si O O Si Si O Si Si Si O O O O O O O Si O O O O O Si O O O O O O O O O O Si Si Si O Si O O O Si O O O Si Si O O Si Si Si O Si O Si Si O O Si O Si Si O Hf O O O O O O O Hf Hf O O O Hf Hf O Hf O O O Hf Hf O Hf O O O Hf O O O O O O Hf O O O O Hf O O Hf O Hf Hf O O O O Hf O Hf O O O O O Hf O Hf Hf O Hf Hf O Hf O Hf O O O O Eu O Eu O Sr Sr Sr O O O Sr Sr O Sr O", "tags": "10010001001010111010110111011000110111100011001000000010111011111011000022212112122111212112221111111212121121222111112212211211122222122122212211111111111111111", "positions_angstrom": [[3.05, 1.786, 10.584], [7.977, 2.748, 6.907], [0.426, 9.484, 7.49], [0.096, 9.366, 12.206], [2.584, 2.646, 5.78], [4.185, 0.449, 6.241], [9.515, 9.741, 5.303], [1.507, 5.31, 9.942], [2.039, 4.202, 7.806], [7.746, 1.691, 8.103], [5.698, 0.53, 13.9], [6.371, 1.012, 7.646], [1.912, 1.433, 9.474], [0.568, 9.525, 5.863], [8.402, 0.616, 15.276], [5.445, 5.551, 9.636], [0.768, 3.921, 10.527], [9.56, 9.828, 8.277], [4.018, 3.146, 12.642], [1.297, 8.131, 5.366], [8.44, 6.274, 10.14], [1.159, 0.11, 10.034], [8.597, 4.931, 5.666], [6.466, 9.449, 10.435], [7.794, 2.268, 9.642], [2.718, 2.309, 12.119], [0.085, 3.268, 6.278], [7.17, 8.613, 13.426], [5.893, 7.131, 9.75], [8.351, 9.051, 7.522], [9.152, 0.88, 8.107], [5.559, 10.349, 6.899], [3.39, 5.855, 12.985], [10.41, 8.439, 16.556], [2.138, 6.81, 7.541], [9.599, 1.17, 11.344], [9.457, 9.388, 9.861], [5.58, 4.683, 13.823], [0.891, 2.682, 9.502], [9.245, 4.48, 8.25], [2.243, 1.184, 7.932], [7.773, 6.522, 7.617], [5.97, 9.456, 14.112], [7.958, 4.649, 16.515], [9.147, 3.828, 6.741], [1.614, 5.299, 5.483], [4.503, 4.749, 12.609], [8.038, 7.598, 5.28], [1.598, 0.23, 5.53], [6.657, 4.666, 8.876], [1.607, 3.85, 6.288], [4.051, 5.562, 8.8], [10.165, 6.702, 6.646], [6.602, 9.758, 5.759], [8.663, 2.516, 11.009], [1.216, 6.734, 6.206], [1.523, 3.482, 11.941], [3.828, 8.668, 10.401], [5.228, 8.726, 9.671], [2.69, 1.112, 6.363], [7.179, 0.485, 16.244], [6.371, 9.532, 15.926], [0.786, 7.549, 15.414], [8.198, 3.748, 15.216], [10.369, 10.29, 10.947], [8.066, 5.465, 8.797], [5.181, 4.983, 11.132], [9.687, 3.836, 10.939], [8.619, 6.443, 6.244], [5.19, 9.317, 8.131], [2.451, 5.576, 8.554], [8.099, 9.102, 5.91], [5.642, 3.912, 21.903], [4.173, 7.413, 23.29], [2.877, 2.166, 23.665], [1.796, 5.548, 19.99], [5.319, 9.162, 23.716], [7.085, 5.662, 20.028], [10.183, 3.659, 18.214], [8.172, 3.914, 21.713], [1.879, 8.613, 14.857], [6.759, 5.662, 22.193], [1.508, 2.165, 22.19], [1.906, 2.124, 19.857], [9.647, 5.823, 19.458], [7.388, 0.269, 17.906], [1.51, 9.164, 22.188], [0.714, 5.502, 18.028], [0.07, 2.162, 23.717], [3.267, 0.438, 19.594], [7.246, 7.548, 18.11], [2.878, 9.167, 23.662], [2.876, 5.668, 23.664], [4.172, 0.412, 23.293], [8.74, 3.824, 19.656], [6.21, 1.821, 16.274], [3.25, 3.921, 19.575], [4.403, 2.181, 19.806], [4.332, 5.719, 19.801], [2.136, 4.004, 17.884], [5.822, 9.125, 18.418], [2.923, 7.414, 21.705], [1.813, 9.283, 20.055], [5.317, 5.662, 23.715], [2.275, 1.164, 13.149], [8.127, 5.665, 23.669], [7.114, 2.142, 19.912], [5.844, 2.215, 18.329], [0.392, 3.915, 21.903], [7.042, 9.235, 20.062], [0.394, 7.415, 21.902], [0.071, 9.164, 23.716], [9.423, 7.414, 23.295], [10.094, 0.589, 18.132], [9.583, 2.124, 20.172], [5.87, 5.756, 18.383], [10.232, 6.978, 14.329], [0.693, 9.316, 18.264], [4.171, 3.912, 23.293], [8.173, 0.414, 21.711], [9.604, 9.034, 19.536], [8.129, 2.166, 23.67], [8.174, 7.413, 21.711], [0.93, 2.128, 17.789], [1.632, 7.436, 18.294], [6.76, 2.164, 22.195], [4.335, 9.087, 19.8], [4.66, 7.4, 17.898], [4.876, 3.972, 18.075], [2.922, 0.414, 21.707], [5.644, 0.414, 21.903], [9.425, 0.412, 23.294], [0.394, 0.414, 21.899], [1.508, 5.666, 22.189], [3.146, 7.383, 19.606], [5.319, 2.163, 23.72], [6.76, 9.164, 22.193], [8.636, 0.484, 19.619], [5.646, 7.413, 21.902], [9.422, 3.913, 23.297], [8.128, 9.166, 23.668], [8.439, 7.393, 19.693], [2.92, 3.914, 21.709], [0.07, 5.664, 23.718], [7.514, 3.875, 17.954], [7.76, 2.721, 12.297], [6.578, 2.682, 14.016], [1.436, 6.138, 16.08], [7.817, 8.065, 11.142], [6.628, 5.64, 16.4], [8.2, 7.636, 15.581], [2.58, 8.17, 12.291], [0.069, 4.493, 14.583], [4.807, 0.398, 18.099], [2.15, 0.245, 17.844], [4.566, 8.663, 14.191], [3.366, 0.207, 15.174], [4.174, 6.447, 15.215], [9.304, 5.565, 16.71], [0.003, 0.402, 14.196], [0.978, 2.113, 15.861]]}, "structure_after_r2SCAN": {"cell_angstrom": [10.5, 10.5, 29.0], "elements": "O O O O O O O O O Si O O Si Si O Si Si Si O O O O O O O Si O O O O O Si O O O O O O O O O O Si Si Si O Si O O O Si O O O Si Si O O Si Si Si O Si O Si Si O O Si O Si Si O Hf O O O O O O O Hf Hf O O O Hf Hf O Hf O O O Hf Hf O Hf O O O Hf O O O O O O Hf O O O O Hf O O Hf O Hf Hf O O O O Hf O Hf O O O O O Hf O Hf Hf O Hf Hf O Hf O Hf O O O O Eu O Eu O Sr Sr Sr O O O Sr Sr O Sr O", "tags": "10010001001010111010110111011000110111100011001000000010111011111011000022212112122111212112221111111212121121222111112212211211122222122122212211111111111111111", "positions_angstrom": [[3.138, 1.862, 10.491], [7.977, 2.748, 6.907], [0.426, 9.484, 7.49], [0.096, 9.408, 12.184], [2.584, 2.646, 5.78], [4.185, 0.449, 6.241], [9.515, 9.741, 5.303], [1.517, 5.326, 9.938], [2.039, 4.202, 7.806], [7.746, 1.691, 8.103], [5.782, 0.56, 13.681], [6.371, 1.012, 7.646], [1.948, 1.451, 9.461], [0.568, 9.525, 5.863], [8.536, 0.486, 14.966], [5.455, 5.578, 9.6], [0.805, 3.932, 10.502], [9.56, 9.828, 8.277], [4.086, 3.191, 12.604], [1.297, 8.131, 5.366], [8.469, 6.223, 10.148], [1.227, 0.137, 10.08], [8.597, 4.931, 5.666], [6.423, 9.484, 10.438], [7.822, 2.314, 9.604], [2.817, 2.328, 12.037], [0.085, 3.268, 6.278], [7.199, 8.594, 13.265], [5.918, 7.153, 9.698], [8.351, 9.051, 7.522], [9.152, 0.88, 8.107], [5.559, 10.349, 6.899], [3.202, 5.85, 12.851], [10.499, 8.402, 16.286], [2.138, 6.81, 7.541], [9.624, 1.221, 11.302], [9.494, 9.42, 9.855], [5.489, 4.912, 13.743], [0.899, 2.678, 9.498], [9.245, 4.48, 8.25], [2.243, 1.184, 7.932], [7.773, 6.522, 7.617], [5.995, 9.48, 13.874], [8.174, 4.674, 16.146], [9.147, 3.828, 6.741], [1.614, 5.299, 5.483], [4.42, 4.851, 12.528], [8.038, 7.598, 5.28], [1.598, 0.23, 5.53], [6.657, 4.666, 8.876], [1.607, 3.85, 6.288], [4.051, 5.562, 8.8], [10.165, 6.702, 6.646], [6.602, 9.758, 5.759], [8.701, 2.563, 10.947], [1.216, 6.734, 6.206], [1.592, 3.479, 11.904], [3.801, 8.626, 10.327], [5.222, 8.73, 9.655], [2.69, 1.112, 6.363], [7.299, 0.503, 15.906], [6.413, 9.57, 15.693], [0.884, 7.571, 15.117], [8.367, 3.775, 14.845], [10.392, 10.339, 10.93], [8.066, 5.465, 8.797], [5.159, 5.044, 11.095], [9.745, 3.87, 10.96], [8.619, 6.443, 6.244], [5.19, 9.317, 8.131], [2.451, 5.576, 8.554], [8.099, 9.102, 5.91], [5.903, 3.966, 21.459], [4.433, 7.467, 22.847], [3.137, 2.22, 23.222], [2.038, 5.62, 19.578], [5.58, 9.216, 23.272], [7.325, 5.716, 19.601], [10.404, 3.743, 17.826], [8.432, 3.968, 21.269], [1.986, 8.674, 14.679], [7.019, 5.716, 21.75], [1.769, 2.22, 21.747], [2.133, 2.174, 19.456], [9.874, 5.893, 19.062], [7.562, 0.33, 17.56], [1.77, 9.218, 21.744], [0.919, 5.546, 17.633], [0.331, 2.216, 23.273], [3.491, 0.493, 19.175], [7.429, 7.611, 17.717], [3.138, 9.221, 23.219], [3.136, 5.722, 23.22], [4.433, 0.466, 22.849], [8.967, 3.883, 19.235], [6.385, 1.87, 15.96], [3.49, 3.998, 19.152], [4.611, 2.249, 19.414], [4.56, 5.787, 19.398], [2.355, 4.065, 17.503], [6.027, 9.188, 18.014], [3.183, 7.468, 21.262], [2.044, 9.333, 19.635], [5.578, 5.716, 23.272], [2.395, 1.139, 13.008], [8.387, 5.719, 23.226], [7.345, 2.195, 19.544], [6.065, 2.283, 17.986], [0.653, 3.969, 21.46], [7.276, 9.279, 19.647], [0.654, 7.469, 21.459], [0.331, 9.218, 23.272], [9.684, 7.468, 22.852], [10.295, 0.598, 17.698], [9.821, 2.166, 19.683], [6.088, 5.829, 17.988], [10.378, 7.03, 13.98], [0.905, 9.347, 17.878], [4.432, 3.966, 22.85], [8.433, 0.468, 21.268], [9.835, 9.082, 19.148], [8.389, 2.22, 23.227], [8.434, 7.467, 21.268], [1.102, 2.179, 17.484], [1.877, 7.496, 17.876], [7.02, 2.218, 21.752], [4.552, 9.148, 19.39], [4.856, 7.459, 17.507], [5.106, 4.037, 17.702], [3.183, 0.468, 21.263], [5.905, 0.468, 21.46], [9.686, 0.467, 22.851], [0.654, 0.468, 21.456], [1.768, 5.72, 21.746], [3.38, 7.444, 19.18], [5.58, 2.217, 23.277], [7.021, 9.218, 21.749], [8.862, 0.518, 19.193], [5.907, 7.467, 21.459], [9.683, 3.967, 22.854], [8.388, 9.22, 23.225], [8.664, 7.453, 19.261], [3.18, 3.968, 21.265], [0.33, 5.718, 23.274], [7.743, 3.858, 17.569], [7.735, 2.807, 12.159], [6.469, 2.842, 13.8], [1.573, 6.164, 15.728], [7.868, 8.093, 11.097], [6.85, 5.665, 16.068], [8.323, 7.673, 15.257], [2.469, 8.204, 12.135], [0.261, 4.525, 14.123], [5.005, 0.473, 17.727], [2.349, 0.288, 17.455], [4.587, 8.717, 13.937], [3.505, 0.276, 15.01], [4.106, 6.6, 15.042], [9.504, 5.599, 16.355], [0.186, 0.436, 14.107], [1.194, 2.202, 15.572]]}, "run_times": ["melt and quench of 2 cells with the learned potential PET-MAD, 64 runs (161 atoms): 1,931 to 5,747 s each on 4 vCPUs (AMD EPYC, Intel Xeon).", "r²SCAN relaxation in VASP, 128 runs (161 atoms): 1,063 to 5,224 s each on 16 vCPUs (AMD EPYC, Intel Xeon).", "HSE06 single point in VASP, 4 runs (161 atoms): 1,303 to 2,457 s each on 16 vCPUs (AMD EPYC, Intel Xeon)."]}